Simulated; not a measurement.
{"formula": "SrPb2Sb2", "space_group": "R-3m", "property": "relaxed structure and formation energy", "method": {"name": "r²SCAN+rVV10", "program": "dft", "known_error": "On layered crystals in our tests, it missed measured formation enthalpies by 0.08 eV per atom and volumes by 1.9% on average. Its competing phases and elements may have used any of our builds. Put on one zero, their energies agreed within 0.13 meV per atom in nine of ten, but about one magnetic run in fifty ended in another state."}, "notes": ["A learned potential took the relaxation's first steps, and DFT finished it. No distortion of lower symmetry was looked for, except any that an order of spins or orbitals brings, so the crystal may be unstable against one.", "The values with spin–orbit coupling rest on a further run, with no atom moved. All the others leave it out. In our tests on four compounds of Pb, formation energies lay 0.12 eV per atom below measured enthalpies on average without the coupling, and 0.03 below with it.", "The hull is built from a list of measured and predicted phases of these elements, in the same method. Most of those were relaxed by a learned potential and then loosely by DFT, which in a few left the potential's cell as it was.", "Without spin–orbit coupling, which lowers free atoms of Tl, Pb, Bi and Po, the cohesive energy is too high.", "The formation energy is relative to fcc Sr (ferromagnetic in r²SCAN+rVV10, unlike the real metal; the moments lower that metal by about 8 meV per Sr atom), fcc Pb and rhombohedral Sb.", "Our list of phases has no other structure of this formula, so none was compared.", "Its two gaps alone don't show whether spin–orbit coupling has inverted the bands."], "caution": "Some of these results are doubtful; see the notes after them.", "values": {"formation_energy_eV_per_atom": -0.554, "energy_above_hull_meV_per_atom": 0, "cohesive_energy_eV_per_atom": 3.3, "band_gap_eV": 0.0, "states_at_fermi_level_per_eV_per_atom": 0.008, "unenhanced_sommerfeld_coefficient_mJ_per_K2_per_mol_of_atoms": 0.018, "density_g_per_cm3": 7.18, "volume_Å3_per_atom": 34.48, "magnetic_order": "none", "formation_energy_with_spin_orbit_eV_per_atom": -0.529, "band_gap_with_spin_orbit_eV": 0.14, "dimensions_of_bonding": 2, "is_polar": false, "nearest_neighbours_Å": {"Pb–Sb": 3.04, "Sr–Sb": 3.34}, "neighbours": {"Sr": "6 Sb at 3.34 Å [octahedron, angles 86 to 94°]", "Pb": "3 Sb at 3.04 Å and 3 Pb at 3.58 Å", "Sb": "3 Pb at 3.04 Å and 3 Sr at 3.34 Å"}, "lowest_mixture_of_other_formulas": [{"formula": "Sr2Sb3", "space_group": "P2_1/c", "share_of_atoms": 0.5, "formation_energy_eV_per_atom": -0.97, "structure_is_from": "the Materials Project"}, {"formula": "Pb3Sb2", "space_group": "R-3m", "share_of_atoms": 0.25, "formation_energy_eV_per_atom": -0.044, "structure_is_from": "Alexandria"}, {"formula": "Pb", "share_of_atoms": 0.25}], "energy_above_that_mixture_meV_per_atom": -58}, "structure": {"cell": {"a": 4.569, "c": 28.608}, "sites": [["Sr", "3a", 0, 0, 0], ["Pb", "6c", 0, 0, 0.209], ["Sb", "6c", 0, 0, 0.4052]], "relaxed_in": "r²SCAN+rVV10", "before_relaxation": {"source": "a calculated one from the Alexandria database", "space_group": "R-3m", "cell": {"a": 4.623, "c": 29.072}, "sites": [["Sr", "3a", 0, 0, 0], ["Pb", "6c", 0, 0, 0.2104], ["Sb", "6c", 0, 0, 0.4041]]}}, "notes_on_the_results": {"notes": ["The states at the Fermi level are averaged over about 0.1 eV. The mesh of k-points doesn't resolve so few, so they and the Sommerfeld coefficient are only rough.", "The strongest bonds, judged by their lengths, form layers, and the shortest contact between those is Pb–Pb at 3.58 Å.", "The relaxed crystal is itself among the listed phases, one from Alexandria.", "No moments survive from a start with parallel spins.", "Any gap is under 0.05 eV, as the valence and conduction bands touch or nearly do. They are at most 0.03 eV apart.", "Its bands, in r²SCAN+rVV10, touch or overlap only slightly, and that functional can close a real gap."]}, "run_times": {"relaxation_and_ground_state": ["The learned potential PET-MAD, first guess at the structure, which DFT may not use (5 atoms): 15 s on 4 vCPUs (AMD EPYC).", "r²SCAN+rVV10 single point, 3 runs (5 atoms): from 8 s (50 k-points, spin-polarised) to 14 s (242 k-points, spin-polarised, light settings) on 4 vCPUs (Intel Xeon), summing to 35 s.", "r²SCAN+rVV10 relaxation (5 atoms, 256 k-points, 8 steps): 27 s on 4 vCPUs (Intel Xeon).", "r²SCAN+rVV10 relaxation (5 atoms, 578 k-points, 5 steps): 10 s on 16 vCPUs (Intel Xeon).", "r²SCAN+rVV10 single point with band energies, 2 runs (5 atoms, 338 k-points): 6 s (bands at 156 k-points) and 8 s (bands at 522 k-points) on 16 vCPUs (AMD EPYC).", "r²SCAN+rVV10 single point with band energies (5 atoms, 338 k-points, bands at 3 k-points): 9 s on 4 vCPUs (Intel Xeon).", "r²SCAN+rVV10 single point with density of states (5 atoms, 100 k-points, 800-point k-mesh for the density of states): 19 s on 4 vCPUs (Intel Xeon).", "r²SCAN+rVV10+SOC single point with density of states (5 atoms, 100 k-points, 800-point k-mesh for the density of states): 11 s on 16 vCPUs (AMD EPYC).", "r²SCAN+rVV10+SOC single point with band energies (5 atoms, 100 k-points, bands at 9 k-points): 13 s on 4 vCPUs (Intel Xeon).", "r²SCAN+rVV10+SOC single point with band energies (5 atoms, 100 k-points, with a search for the band edges over many further k-points): 7 s on 16 vCPUs (AMD EPYC).", "Together these used 19 vCPU-minutes."]}}